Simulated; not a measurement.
{"property": "core-level binding energies and their shifts (XPS)", "surface": "bare β-Ga₂O₃(010)", "species": "NF3 (nitrogen trifluoride), after a reaction on the surface. It is split into NO (with O from the slab, with no bond to the surface) and 3 × F (bonded to the surface's Ga). Within the adsorbate 3 F–N bonds opened. Within the slab 2 Ga–O bonds opened.", "structure_from": "r²SCAN+rVV10 in our DFT code relaxed it, after a search with a learned potential. That search was for the whole adsorbate and met this product on the way, so other products may lie lower, and the barrier to it wasn't calculated. In that functional it lies at -7.70 eV from the clean slab and the free adsorbate.", "series": ["Core levels of the products of the adsorption of fluorinating gases on bare β-Ga₂O₃(010), changing the gas", "Core levels of the products of the adsorption of the compounds MF3 on bare β-Ga₂O₃(010), changing the central atom M", "Core levels of the products of the adsorption of NF3 on bare oxides, changing the oxide", "Core levels of the products of the adsorption of NF3 on β-Ga₂O₃(010), changing how the surface is ended"], "slab": "The slab was cut from the bulk crystal, with 6 planes, of which the lowest 2 are held. Its back is bare and relaxed. Here its cell has 48 Ga, 72 O, N and 3 F in all, on 1.37 nm², which makes 0.73 of the added species per nm². The clean face is metastable, as a rearranged form of a slab of 120 atoms lies about 1.2 eV lower in r²SCAN+rVV10.", "definition": "A binding energy is the energy that takes one electron out of that atom's core shell, with the other electrons relaxed and the nuclei held, as in the main line of an X-ray photoelectron spectrum (XPS). It counts from the clean face's vacuum level, with the substrate's own lines held where they are on the clean face, as spectra are aligned in practice. A measured spectrum counts from the sample's Fermi level, and so lies several eV lower, so it's the distances between the lines here, the substrate's included, that compare with one. A shift is this line less the other, so that a positive one is a higher binding energy. Its initial-state part is the change in the depth of the shell's Kohn–Sham level without a hole, and its final-state part is the rest, which is negative where the hole is better screened. Satellites, multiplets and vibrations are left out.", "method": "Plane-wave PAW DFT in VASP 6.6.1, in r²SCAN, HSE06 and PBEsol, all on that one structure, with a cutoff of 450 eV, real-space projectors, Gaussian smearing of 0.05 eV, the Γ point, and the Coulomb kernel cut off across the vacuum. The PAW files are Ga_d, O, N_GW and F. Each energy is the difference of two self-consistent total energies, with and without the hole (ΔSCF). The hole is spherical and has no spin, and the rest of the core is frozen. The runs have no spin. The electron leaves the slab. Our own classical correction turns the thin slab, with a hole in every cell, into a thick solid with one hole. It treats the hole as a charge in a layered dielectric (after Komsa and Pasquarello, Phys. Rev. Lett. 110, 095505, 2013), whose permittivity is the slab's own answer to a field in r²SCAN. With a hole the bands' fillings are held, with few or no empty bands, so VASP's warnings of too few bands and of their order are expected. The energy is minimised until a step gains under 3 meV, or for at most 16 steps (twice, if those still gain over 30), in PBEsol from the ground state's orbitals, and then in each other functional from the last one's. That aims at the state which grows out of the ground state, though where the hole pulls an empty level down, electrons can drift into it. Charges are Bader's, from critic2, and count the hole's own. They're only a rough guide to a shift, since a hole makes its atom's basin swell, and the border between two atoms of one element moves easily. So a species' gain of Bader electrons overstates what the hole draws from the slab, most of all where its atom is bonded to the surface. A bond here is a distance within about 0.4 Å of the sum of two covalent radii.", "scale": "The calculation gives only differences, so each functional is made to match one measured line of each element, which no shift depends on: F 1s at 694.31 eV in HF gas (as given by Beach, 1985); N 1s at 405.52 eV in NH3 gas (as given by Jana and Herbert, 2023); Ga 2p3/2 at 1116.4 eV from the Fermi level in gallium (as given by the X-Ray Data Booklet), with HSE06 made to match r²SCAN on GaMe3 gas instead; O 1s at 539.9 eV in H2O gas (as given by Ozaki et al., 2016). ", "known_errors": "Our lab check was on OH, water and small molecules on oxides, half of them on TiO₂. r²SCAN missed 14 measured shifts between two lines of one element in one sample by 0.30 eV on average, or 11% of their mean size (HSE06 by 0.31 eV and PBEsol by 0.29 eV), and by 1.1 at most, and had the right sign in 14 of the 14 of 0.2 eV or more. It missed 4 distances between lines of unlike elements by 0.34 eV on average, or 0.16% (HSE06 by 0.26 eV and PBEsol by 0.53 eV), and by 0.5 at most. That met our own marks. It had no case like this one, with such a species on this sort of substrate, so these values' errors may be larger. The scale of Ga is set in a metallic crystal, and carries over to other materials less well. On such scales r²SCAN's binding energies of gases were off from measurements by -0.1 to +0.1 eV for Sn, -1.2 to -0.3 eV for Ti, -1.1 to -0.3 eV for Cr, +0.3 to +0.4 eV for Fe and +0.2 to +0.9 eV for Co (at most 0.3%), and no other element was tested. A distance between such a line and another element's has that error too, and shifts between like compounds should be surer. On the molecules by which we chose the PAW files, r²SCAN's shifts differed on average from those of all-electron PySCF, whose whole core relaxes, by 0.03 eV for F (3%; 8 molecules; 0.01 eV in the final-state part alone), 0.04 eV for N (1%; 8 molecules; 0.02 eV in the final-state part alone), 0.04 eV for Ga (2%; 4 molecules; 0.29 eV in the final-state part alone) and 0.03 eV for O (2%; 8 molecules; 0.05 eV in the final-state part alone). In tests on a few insulators and semiconductors, a line moved by 0.03 eV on average and 0.16 at most with the holes twice as far apart, at the same coverage (21 holes, in PBEsol); by 0.03 eV on average and 0.10 at most with a thicker slab (9 holes, in PBEsol); by 0.01 eV on average and 0.08 at most with a finer k-mesh (15 holes, in PBEsol); by 0.03 eV on average and 0.13 at most with a cutoff of 600 eV and exact projectors (9 holes, in r²SCAN). Between our thin slabs of one compound, the distance of the substrate's own lines from each other varies by up to about 0.4 eV (0.7 in SrTiO₃). No shift of a surface species from a free molecule was checked against measurements, and such a one also has the error of the face's vacuum level. The lines are for this coverage, and include the field of the species in the other cells. In three PBEsol tests outside metals, a quarter of the coverage moved a line by 0.14 to 0.37 eV, or 14 to 27% of the species' change to the vacuum level. A line also depends on its structure: bonds 0.02 Å shorter moved one molecule's Hf 4f by 0.22 eV.", "substrate": {"about": "Its own lines are of a hole on one atom near the clean slab's middle, which is only 4 Å under its outermost atoms, moved by their initial-state shifts to the mean of that element's atoms there.", "binding_energy_eV": {"Ga 2p3/2": {"r²SCAN": 1123.11, "HSE06": 1123.21, "PBEsol": 1122.89}, "O 1s": {"r²SCAN": 536.34, "HSE06": 536.29, "PBEsol": 536.42}}, "standard_deviation_of_those_atoms'_levels_in_r²SCAN_eV": {"Ga": 0.11, "O": 0.21}, "electronic_permittivity_in_the_slab's_middle_in_r²SCAN": 3.9, "change_of_the_vacuum_level_from_the_clean_face's_in_r²SCAN_eV": -0.43}, "lines": [{"line": "F 1s", "atom": "F1", "which_is": "F, bonded to 2 Ga of the surface", "atoms_like_it_with_itself": 3, "bond_lengths_ang": {"surface Ga": [1.85, 2.18]}, "height_over_the_clean_face's_outermost_heavy_atom_ang": 0.0, "binding_energy_eV": {"r²SCAN": 691.18, "HSE06": 691.13, "PBEsol": 691.04}, "shifts": [{"from": "free NF3's F bonded to N", "eV": {"r²SCAN": -3.61, "HSE06": -3.72, "PBEsol": -3.73}, "initial-state_part_in_r²SCAN_eV": -1.71, "final-state_part_in_r²SCAN_eV": -1.9}], "in_r²SCAN": {"bader_charge_without_and_with_the_hole_e": [-0.76, -0.02], "species'_gain_of_bader_electrons_with_the_hole": 0.23, "range_of_the_like_atoms'_initial-state_shifts_from_this_one_eV": [-0.06, 0.18], "correction_for_the_hole's_images_already_included_eV": 2.15}}, {"line": "N 1s", "atom": "N2", "which_is": "N, bonded to O of the surface", "atoms_like_it_with_itself": 1, "bond_lengths_ang": {"surface O": [1.12]}, "height_over_the_clean_face's_outermost_heavy_atom_ang": 1.3, "rerun": "So r²SCAN and HSE06 were run again from r²SCAN's own ground state, which stops sooner, with less of that transfer, and those are the values here. Where a transfer is real, the first value may be the better one. PBEsol's correction for the images takes the new dipole too. At first r²SCAN gave 409.21 eV.", "doubt": "Its energy was slow to settle, probably as electrons drifted into a level that the hole pulls down. So every functional's value may include some or all of that transfer, and a measured line may be split, or lie higher. The functionals differ by over 1 eV, which is far more than usual.", "binding_energy_eV": {"r²SCAN": 409.47, "HSE06": 410.39, "PBEsol": 409.12}, "shifts": [{"from": "free NF3's N bonded to 3 F", "eV": {"r²SCAN": -4.73, "HSE06": -4.13, "PBEsol": -5.01}, "initial-state_part_in_r²SCAN_eV": -0.95, "final-state_part_in_r²SCAN_eV": -3.78}], "in_r²SCAN": {"bader_charge_without_and_with_the_hole_e": [0.87, 0.16], "species'_gain_of_bader_electrons_with_the_hole": 1.69, "correction_for_the_hole's_images_already_included_eV": 2.12}}, {"line": "Ga 2p3/2", "atom": "Ga3", "which_is": "surface Ga bonded to 2 O, and to 2 F of the species", "atoms_like_it_with_itself": 1, "bond_lengths_ang": {"O": [1.79, 1.81], "species F": [1.85, 1.89]}, "height_over_the_clean_face's_outermost_heavy_atom_ang": -0.2, "binding_energy_eV": {"r²SCAN": 1124.39, "HSE06": 1124.56, "PBEsol": 1124.09}, "shifts": [{"from": "the substrate's own line", "eV": {"r²SCAN": 1.28, "HSE06": 1.35, "PBEsol": 1.19}, "initial-state_part_in_r²SCAN_eV": 0.93, "final-state_part_in_r²SCAN_eV": 0.35}], "in_r²SCAN": {"bader_charge_without_and_with_the_hole_e": [1.98, 2.36], "correction_for_the_hole's_images_already_included_eV": 2.13}}, {"line": "O 1s", "atom": "O4", "which_is": "surface O bonded to N of the species", "atoms_like_it_with_itself": 1, "bond_lengths_ang": {"species N": [1.12]}, "height_over_the_clean_face's_outermost_heavy_atom_ang": 2.0, "doubt": "Its energy was slow to settle, probably as electrons drifted into a level that the hole pulls down. So every functional's value may include some or all of that transfer, and a measured line may be split, or lie higher. ", "binding_energy_eV": {"r²SCAN": 541.08, "HSE06": 541.48, "PBEsol": 540.9}, "shifts": [{"from": "the substrate's own line", "eV": {"r²SCAN": 4.74, "HSE06": 5.19, "PBEsol": 4.48}, "initial-state_part_in_r²SCAN_eV": 4.97, "final-state_part_in_r²SCAN_eV": -0.23}], "in_r²SCAN": {"bader_charge_without_and_with_the_hole_e": [-0.54, -0.43], "correction_for_the_hole's_images_already_included_eV": 2.16}}, {"line": "Ga 2p3/2", "atom": "Ga5", "which_is": "surface Ga bonded to 5 O, and to F of the species", "atoms_like_it_with_itself": 1, "bond_lengths_ang": {"O": [1.9, 1.91, 1.98, 1.99, 2.1], "species F": [2.18]}, "height_over_the_clean_face's_outermost_heavy_atom_ang": -1.6, "binding_energy_eV": {"r²SCAN": 1123.64, "HSE06": 1123.79, "PBEsol": 1123.38}, "shifts": [{"from": "the substrate's own line", "eV": {"r²SCAN": 0.53, "HSE06": 0.57, "PBEsol": 0.49}, "initial-state_part_in_r²SCAN_eV": 0.37, "final-state_part_in_r²SCAN_eV": 0.16}], "in_r²SCAN": {"bader_charge_without_and_with_the_hole_e": [2.0, 2.39], "correction_for_the_hole's_images_already_included_eV": 2.04}}, {"line": "Ga 2p3/2", "atom": "Ga6", "which_is": "surface Ga bonded to 3 O, and to F of the species", "atoms_like_it_with_itself": 3, "bond_lengths_ang": {"O": [1.77, 1.86, 1.86], "species F": [1.92]}, "height_over_the_clean_face's_outermost_heavy_atom_ang": -0.1, "binding_energy_eV": {"r²SCAN": 1123.5, "HSE06": 1123.64, "PBEsol": 1123.28}, "shifts": [{"from": "the substrate's own line", "eV": {"r²SCAN": 0.39, "HSE06": 0.42, "PBEsol": 0.39}, "initial-state_part_in_r²SCAN_eV": 0.19, "final-state_part_in_r²SCAN_eV": 0.2}], "in_r²SCAN": {"bader_charge_without_and_with_the_hole_e": [1.91, 2.3], "range_of_the_like_atoms'_initial-state_shifts_from_this_one_eV": [-0.09, 0.01], "correction_for_the_hole's_images_already_included_eV": 2.14}}], "agreement_of_the_functionals": {"shifts_whose_sign_they_agree_on": 6, "shifts_whose_sign_they_disagree_on": 0, "their_mean_span": "0.33 eV, or 13% of the shifts' mean size"}, "clean_face's_top_atoms'_binding_energies_in_r²SCAN_eV": ["O bonded to 2 Ga, 0.0 Å deep: 535.48", "Ga bonded to 3 O, 0.4 Å deep: 1123.61", "O bonded to 3 Ga, 0.0 Å deep: 536.66", "Ga bonded to 4 O, 0.4 Å deep: 1123.31", "Ga bonded to 6 O, 1.5 Å deep: 1123.10", "O bonded to 4 Ga, 1.7 Å deep: 536.50", "Ga bonded to 4 O, 1.5 Å deep: 1122.93", "O bonded to 3 Ga, 1.7 Å deep: 536.18"], "structure": {"about": "In Å, with z along the outward normal. The atoms with lines are numbered, and the rest of the species and the slab's nearest atoms follow.", "cell_ang": [[11.595, 0.0, 0.0], [-2.913, 11.854, 0.0], [0.0, 0.0, 20.0]], "atoms": ["F1 0.00 0.00 0.00", "N2 4.43 -3.82 1.33", "Ga3 1.69 0.74 -0.13", "O4 4.38 -4.65 2.07", "Ga5 -1.52 -0.10 -1.57", "Ga6 -4.23 0.69 -0.04", "F 2.74 1.80 1.04", "F -3.05 1.79 1.01", "O -5.82 -0.07 0.14", "O 2.94 -0.54 0.01", "O 1.34 1.79 -1.55", "O 5.61 -4.28 0.00", "O -4.40 1.81 -1.52", "O -2.81 -0.51 -0.11", "O -1.72 1.79 -1.55", "O -0.30 -0.10 -3.04", "Ga -1.92 2.93 -0.08", "Ga 3.93 2.91 -0.07", "O -1.58 -2.08 -1.65", "O -2.94 -0.27 -3.11", "O 2.79 -4.02 0.01", "O 2.49 4.05 -0.08", "O -3.31 4.11 -0.07", "O 4.02 1.73 -1.51", "Ga -3.04 -2.31 -0.42", "Ga 2.72 -2.28 -0.46", "Ga -1.50 -0.09 -4.55", "Ga 1.31 0.78 -3.14", "Ga -4.48 0.82 -3.10", "Ga -6.98 -0.10 -1.29", "O 1.39 -2.19 -1.73", "Ga 2.73 5.79 -0.48"]}, "run_times": ["the ground state of a slab in VASP, in PBEsol and then r²SCAN and then HSE06, with its answer to a field (124 atoms): 2,230 s on 16 vCPUs (Intel Xeon).", "a core hole of a slab in VASP, in PBEsol and then r²SCAN and then HSE06, 6 runs (124 atoms): 1,552 to 3,915 s each on 16 vCPUs (AMD EPYC, Intel Xeon).", "a core hole of a slab in VASP, in r²SCAN and then HSE06 (124 atoms): 2,776 s on 16 vCPUs (Intel Xeon)."]}